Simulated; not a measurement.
{"formula": "CsCrAs2O7", "space_group": "P2_1/c", "property": "orbital make-up of the electronic states", "method": {"name": "r²SCAN+U (U = 1 eV on Cr), with Löwdin's projections of the states", "program": "our DFT code", "known_error": "In our tests on eleven compounds of Cr to Ni, VASP's U, which acts on other orbitals than our DFT code's, gave the d states 1 to 9 points more of the valence edge, in one made the lowest empty state another band's, and moved the d states' centre up by up to 0.4 eV and the anion's p down by up to 0.6 in the five where those were compared, while another choice of orbitals often changes a share by 10 to 60% of itself."}, "notes": ["Our DFT code projects the states on free atoms' orbitals, made orthogonal by Löwdin's method, and our own script averages over energy, so counts and shares are approximate.", "A shell's centre is the mean energy of the middle 80% of its filled states, over all its element's atoms, and its marks are the means around their 10% and 90% points. Its count includes its share of the bonds, so a formally empty shell has one too.", "What a shell has below the lowest energy that is counted, as in the 2s bands of N, O and F, is left out, so its count can be short.", "Energies are from the valence-band top, and states are counted down to −12 eV, or −17 for Cs 5p and As 4s. A shell may have gaps between its marks, so its centre is a mean and needn't be a level. Weight in a distant band can pull a mark far out, and the centre too.", "The U lowers the filled states of the shell that it acts on and raises the empty ones, so these figures depend on its size.", "The shares of the highest filled and the lowest empty state are means over any states that are degenerate with them. Those within 0.3 eV can differ, since a flatter band nearby can outweigh that state.", "The rest of the states lies in shells that aren't named, such as most elements' outer s, or in no orbital, as between the atoms. Most metals' empty p shells aren't projected on, so their neighbours' counts and shares take in part of that weight.", "The empty d shell of Cs isn't projected on, so the other atoms' shares take in part of that weight.", "These states are calculated without spin–orbit coupling, which would split Cs 5p.", "The remaining notes are on the crystal's structure and ground state.", "In our tests on oxides, the gap in r²SCAN with a U missed measured ones by 0.5 eV on average, and was about as often too wide as too narrow.", "r²SCAN+U can choose the wrong magnetic order, or give one to a crystal that really has none."], "structure": {"cell": {"a": 7.94, "b": 10.115, "c": 8.685, "beta": 105.92}, "sites": [["Cs", "4e", 0.1792, 0.1965, 0.0441], ["Cr", "4e", 0.2393, 0.6009, 0.2668], ["As", "4e", 0.1358, 0.5895, 0.8408], ["As", "4e", 0.4304, 0.6315, 0.686], ["O", "4e", 0.0169, 0.5074, 0.276], ["O", "4e", 0.0968, 0.7404, 0.7587], ["O", "4e", 0.1523, 0.5804, 0.0334], ["O", "4e", 0.2956, 0.6054, 0.505], ["O", "4e", 0.3372, 0.5361, 0.8134], ["O", "4e", 0.3655, 0.075, 0.7817], ["O", "4e", 0.4414, 0.7116, 0.2531]], "relaxed_in": "r²SCAN+U (U = 1 eV on Cr)", "starting_structure": "a measured one from the Crystallography Open Database"}, "values": {"filled_shells": {"Cs 5p": {"electrons_per_atom": 6.0, "centre_eV": -6.36, "lower_mark_eV": -6.8, "upper_mark_eV": -4.8}, "Cr 3d": {"electrons_per_atom": 4.0, "centre_eV": -2.17, "lower_mark_eV": -5.6, "upper_mark_eV": -0.2}, "As 4s": {"electrons_per_atom": 0.5, "centre_eV": -9.46, "lower_mark_eV": -10.3, "upper_mark_eV": -7.4}, "As 4p": {"electrons_per_atom": 1.2, "centre_eV": -5.56, "lower_mark_eV": -7.3, "upper_mark_eV": -2.7}, "O 2p": {"electrons_per_atom": 5.0, "centre_eV": -3.2, "lower_mark_eV": -6.9, "upper_mark_eV": -1.3}}, "shares_within_0.3_eV_of_the_valence_band_top_percent": {"Cr 3d": 51, "O 2p": 44, "As 4p": 1, "the rest": 4}, "shares_within_0.3_eV_of_the_conduction_band_bottom_percent": {"Cr 3d": 60, "O 2p": 16, "As 4s": 9, "As 4p": 1, "the rest": 14}, "shares_of_the_highest_filled_state_percent": {"Cr 3d": 50, "O 2p": 47, "the rest": 3}, "shares_of_the_lowest_empty_state_percent": {"Cr 3d": 58, "O 2p": 17, "As 4s": 11, "As 4p": 1, "the rest": 14}}, "ground_state": {"method": "r²SCAN+U", "program": "our DFT code", "energy_above_hull_meV_per_atom": 0, "magnetic_order": "antiferromagnetic"}, "notes_on_the_results": {"notes": ["The highest energy at which Cs 5p holds most of the states is −6.25 eV, with no empty range between that and the next filled states."]}, "run_times": {"this_property": ["Our DFT code, r²SCAN+U single point with density of states (88 atoms, 3×3×3 k-mesh, 168-point k-mesh for the density of states, spin-polarised): 13 min on 16 vCPUs (AMD EPYC)."]}}